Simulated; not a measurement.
{"formula": "ZnV2O6", "space_group": "Pbcn", "property": "spin–orbit splittings at the band edges", "method": {"name": "r²SCAN with spin–orbit coupling", "program": "dft", "known_error": "In our tests on 11 semiconductors with no atom heavier than tellurium, r²SCAN's split-off energies were typically 5% under the measured ones (in Carrier and Wei, arXiv:cond-mat/0403409), while its gaps are usually too narrow, and its spin splittings have had only one test against measurement (Sakano et al., arXiv:1205.3005)."}, "notes": ["The bands, and so the gap, were made self-consistent with spin–orbit coupling, with no atom moved.", "The crystal has an inversion, which with time reversal keeps every level twofold, so no band's spins are split.", "Coordinates of k are in the reciprocal axes of the conventional cell.", "The remaining notes are on the crystal's structure and ground state.", "In our tests on thirteen oxides of pentavalent V, the gap in r²SCAN was from 13% narrower than the measured one to 30% wider, and more often wider."], "caution": "The crystal's structure or ground state is in some doubt; see the notes after the results.", "structure": {"cell": {"a": 13.515, "b": 5.589, "c": 4.778}, "sites": [["Zn", "4c", 0, 0.188, 0.25], ["V", "8d", 0.1627, 0.3158, 0.7464], ["O", "8d", 0.0837, 0.1247, 0.5988], ["O", "8d", 0.0984, 0.3997, 0.0516], ["O", "8d", 0.2467, 0.3645, 0.4045]], "relaxed_in": "r²SCAN", "starting_structure": "a calculated one from the Materials Cloud three-dimensional crystals database, as copied in the data set Massive Atomic Diversity"}, "values": {"r²SCAN_gap_without_the_coupling_eV": 2.45, "r²SCAN_gap_with_the_coupling_eV": 2.45, "valence_top_at": "near k = (0, 0.16, 0)", "conduction_bottom_at": "near k = (0, 0.33, 0)", "valence_spin_splitting_meV": 0, "valence_spin_splitting_coefficient_α_eV_Å": 0, "conduction_spin_splitting_meV": 0, "conduction_spin_splitting_coefficient_α_eV_Å": 0}, "measured": ["Measured on ZnV2O6 (C2/m): band gap 2.09 eV (powder, diffuse reflectance)."], "ground_state": {"method": "r²SCAN", "program": "dft", "energy_above_hull_meV_per_atom": 10, "magnetic_order": "none"}, "notes_on_the_results": {"notes": ["Without the coupling, neither edge is a threefold level that lies clear of the other bands, so no split-off energy is given.", "The remaining notes are on the crystal's structure and ground state.", "Another structure of this formula, one from the Materials Project in space group C2/m, lies 6 meV per atom below the crystal."]}, "run_times": {"this_property": ["r²SCAN+SOC single point with band energies (36 atoms, 24 k-points, with a search for the band edges): 21 min on 16 vCPUs (AMD EPYC)."]}}